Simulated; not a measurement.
{"formula": "La5Si3N9", "space_group": "Cmce", "property": "surface energy and band edges", "of": {"face": "(1 1 0)", "termination": "half a plane of La4N4, with La at 0.24 Å beneath it as cut"}, "method": {"name": "r²SCAN on a slab, with HSE06 for the band edges that are marked so", "program": "dft", "known_error": "In our tests on ten faces, ionisation energies were on average 0.4 eV off in HSE06 and 0.8 in r²SCAN, and up to 1.1 and 1.7 too low (MgO), and seven faces' affinities 0.3 and 0.4 eV off on average, and up to 0.9 and 1.2; the surface energy is untested."}, "notes": ["The band edges are the crystal's own, and leave out the face's states in the gap.", "The cut leaves half of one plane on each side, and a face that ends in a whole plane can have very different values.", "The cut breaks 25.5 La–N (2.41 to 3.10 Å) and 1.6 Si–N (1.73 Å) bonds per nm², besides 1.6 La–N (3.37 Å) contacts, for the two new faces together.", "The slab is bare and stoichiometric. A learned potential (PET-OMat) chose its cut and starting positions, from which r²SCAN relaxed it, with its middle held. A reconstruction may have been missed.", "The remaining notes are on the crystal's structure and ground state.", "The gap in r²SCAN is typically 20 to 30% too narrow, by our tests."], "caution": "Some of these results are doubtful; see the notes after them.", "values": {"surface_energy_J_per_m2": 1.49, "ionisation_energy_eV": 2.62, "electron_affinity_eV": 0.32, "ionisation_energy_hse06_eV": 2.92, "electron_affinity_hse06_eV": -0.01, "gap_at_face_eV": 1.46, "empty_surface_states_below_conduction_bottom_eV": 0.83, "tensile_surface_stress_averaged_over_directions_N_per_m": -0.6, "outer_atoms_move_out_from_slab_middle_A": {"N": {"least": -0.2, "greatest": 0.0}, "La": -0.2}}, "structure": {"cell": {"a": 10.677, "b": 11.435, "c": 16.032}, "sites": [["La", "8d", 0.2068, 0, 0], ["La", "8f", 0, 0.0038, 0.3863], ["La", "8f", 0, 0.0179, 0.8378], ["La", "16g", 0.2106, 0.2436, 0.6305], ["Si", "8e", 0.25, 0.0357, 0.25], ["Si", "8f", 0, 0.2223, 0.2737], ["Si", "8f", 0, 0.2381, 0.4824], ["N", "8f", 0, 0.1365, 0.0444], ["N", "8f", 0, 0.1626, 0.7056], ["N", "8f", 0, 0.2299, 0.8757], ["N", "16g", 0.1246, 0.1304, 0.2575], ["N", "16g", 0.1312, 0.1471, 0.4996], ["N", "16g", 0.2382, 0.0354, 0.8453]], "relaxed_in": "r²SCAN", "starting_structure": "a calculated one from the Materials Project", "slab": {"atoms": 204, "thickness_A": 23.4, "surface_cell": {"a": 7.82, "b": 16.03, "gamma": 90.0}}}, "ground_state": {"method": "r²SCAN", "program": "dft", "energy_above_hull_meV_per_atom": 0, "magnetic_order": "none"}, "notes_on_the_results": {"notes": ["The lowest of the face's empty states lies only 1.15 eV under the vacuum level, and so may reach well outside the face.", "Another cut of this face gives 1.49 J/m²."]}, "run_times": {"this_property": ["The learned potential PET-OMat, first guess at the structure, which DFT may not use (68 atoms): 12 s on 4 vCPUs (Intel Xeon).", "The learned potential PET-OMat, screening and relaxations of candidate slabs, 5 runs: from 10 s (at most 128 atoms) to 12 min (at most 200 atoms, 6 faces) on 16 vCPUs, summing to 23 min.", "r²SCAN relaxation in a fixed cell, 8 runs (cell with vacuum): from 43 s (68 atoms, 9 k-points, 7 steps) to 3.3 min (204 atoms, 3 k-points, 7 steps) on 16 vCPUs, summing to 16 min.", "r²SCAN single point, 20 runs: from 11 s (68 atoms, 4 k-points, cell with vacuum) to 7.2 min (136 atoms, 49 k-points, cell with vacuum) on 16 vCPUs (AMD EPYC), summing to 34 min.", "r²SCAN single point with band energies, 6 runs: from 11 s (68 atoms, 8 k-points, bands at 1 k-point) to 7.1 min (204 atoms, 6 k-points, bands at 17 k-points, cell with vacuum) on 16 vCPUs (AMD EPYC), summing to 21 min.", "HSE06 single point with band energies (68 atoms, 8 k-points, bands at 2 k-points): 89 s on 32 vCPUs (Intel Xeon).", "HSE06 single point, 4 runs (cell with vacuum): from 61 s (68 atoms, 4 k-points) to 7.3 min (136 atoms, 3 k-points) on 16 vCPUs (AMD EPYC), summing to 14 min.", "Together these used 29 vCPU-hours.", "These runs were for 6 cuts of its faces together."]}}